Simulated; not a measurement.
{"formula": "GaTa4Te4S4", "space_group": "F-43m", "property": "phonon-limited electrical resistivity", "method": {"name": "An attempt at harmonic phonons and their coupling to the electrons by linear response in r²SCAN, without spin–orbit coupling", "program": "dft", "known_error": "In our tests, several metals that have been made had an imaginary phonon in PBEsol, and of the 48 that didn't, three had one in r²SCAN."}, "notes": ["The run wasn't on the structure given, but on the one to which it relaxes again in r²SCAN without dispersion forces or moments."], "caution": "The crystal's structure or ground state is in some doubt; see the notes after the results.", "structure": {"cell": {"a": 10.831}, "sites": [["Ga", "4a", 0, 0, 0], ["Ta", "16e", 0.4035, 0.4035, 0.4035], ["Te", "16e", 0.1357, 0.1357, 0.1357], ["S", "16e", 0.6236, 0.6236, 0.6236]], "relaxed_in": "r²SCAN+rVV10", "starting_structure": "a calculated one, made by putting other elements into a structure from the Materials Project or the Crystallography Open Database and relaxing it with the learned potential PET-OMat"}, "values": {"resistivity_300K_microohm_cm": null}, "ground_state": {"method": "r²SCAN+rVV10", "program": "dft", "energy_above_hull_meV_per_atom": 38, "magnetic_order": "ferromagnetic", "kind_of_order_is_decided_in_this_method": false}, "notes_on_the_results": {"notes": ["No value is given. The ground state has moments, which a run in PBEsol didn't keep, and this calculation is of the crystal without them.", "In r²SCAN it has an imaginary harmonic phonon, of 13.8i meV at q = (1, 0, 0) in the reciprocal axes of the cell that is given. The crystal may distort, or be held by its atoms' own motion, or the functional may be wrong. Over the two modes of that frequency, S has 53% of the atoms' mean square displacement and Ta 44%. Of the mean square motion between S and its nearest neighbours (Ta), 3% is along the bonds and the rest across them.", "The remaining notes are on the crystal's structure and ground state.", "The magnetic order is undecided, since the lowest states are too close to rank with confidence. DFT often gives a metal weak moments that the real one lacks, so this one's may not be real.", "The ground state's Fermi level lies about 0.2 eV above a gap of about 0.6 eV, with 1 electron between them for every 13 atoms.", "Spin–orbit coupling takes the ground state's density of states at the Fermi level from 0.78 to 0.52 per eV per atom. So large a change may come from a sharp peak, and is then unreliable."]}, "run_times": {"this_property": ["r²SCAN single point, 2 runs (13 atoms): 5 s (3×3×3 k-mesh) and 32 s (7×7×7 k-mesh) on 4 vCPUs.", "r²SCAN relaxation (13 atoms, 5×5×5 k-mesh, 6 steps): 32 s on 4 vCPUs (Intel Xeon).", "r²SCAN DFPT electron–phonon coupling with its ground state, Boltzmann resistivity and Eliashberg equations, stopped early after an imaginary phonon (13 atoms, 4×4×4 k-mesh, 2×2×2 q-mesh): 3.2 min on 16 vCPUs (Intel Xeon).", "Together these used 56 vCPU-minutes."]}}